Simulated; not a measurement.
{"formula": "LiTaO3", "space_group": "R3c", "property": "relaxed structure and ground state", "method": {"name": "optB86b-vdW", "program": "VASP 6.6.1", "in_general": "The crystal is relaxed with density functional theory in VASP, a plane-wave PAW code, using optB86b-vdW, a nonlocal van der Waals functional, with spin. DFT starts from a learned potential's guess (PET-MAD or PET-OMat) where that lies near the starting structure, and from the starting structure too where the guess goes far. A few collinear magnetic orders are tried wherever a moment survives, and the relaxation keeps the starting symmetry unless such an order lowers it. All this is at 0 K, for perfectly ordered crystals, without zero-point energy, spin–orbit coupling or a Hubbard U. VASP gives the energies, forces and stresses, and our own optimiser moves the atoms and the cell, with the stress corrected for the finite cutoff."}, "values": {"volume_Å3_per_atom": 10.6, "density_g_per_cm3": 7.39, "formation_energy_eV_per_atom": -2.871, "band_gap_eV": 3.8, "least_direct_gap_eV": 3.83, "magnetic_order": "none"}, "structure": {"cell": {"a": 5.151, "c": 13.837}, "sites": [["Li", "6a", 0, 0, 0], ["Ta", "6a", 0, 0, 0.2172], ["O", "18b", 0.0456, 0.3438, 0.2867]], "relaxed_in": "optB86b-vdW", "starting_structure": "a measured one from the Crystallography Open Database", "before_relaxation": {"space_group": "R3c", "cell": {"a": 5.154, "c": 13.783}, "sites": [["Li", "6a", 0, 0, 0], ["Ta", "6a", 0, 0, 0.2201], ["O", "18b", 0.0495, 0.3434, 0.289]]}}, "measured": ["Measured at 293 K: a = 5.154 Å and c = 13.783 Å (Hsu et al., Acta Crystallographica B, 1997; COD 2101846). The relaxed volume is 0.3% larger. In the measured cell, the relaxed fractional coordinates put every atom within 0.03 Å of its measured place."], "notes_on_the_results": {"notes": ["Relaxed LiTaO₃: space group R3c, 10 atoms in the primitive cell, 10.60 Å³ per atom, 7.39 g/cm³", "Neighbours: Li has 6 O (3 at 2.03 and 3 at 2.29 Å) [LiO₆ octahedron, uneven bonds, angles 73 to 110°]. Ta has 6 O (3 at 1.92 and 3 at 2.08 Å) [TaO₆ octahedron, angles 83 to 97°]. O has 2 Ta at 1.92 and 2.08 Å and 2 Li at 2.03 and 2.29 Å. The shortest Li–Ta distance is 3.01 Å, Li–Li 3.76 Å and Ta–Ta 3.76 Å.", "Formation energy: −2.871 eV per atom, from bcc Li (space group Im-3m), bcc Ta (space group Im-3m) and O₂ molecules.", "Magnetism: no moments survive from a start with parallel spins.", "Band gap (optB86b-vdW): 3.80 eV, indirect, from a point near k = (0, 0.04, 0.48) to Γ. At their nearest, the two edges' k-points lie 0.22 Å⁻¹ apart. The least direct gap is 3.83 eV, at Γ. Here k is in the reciprocal axes of the conventional cell."]}, "run_times": {"this_calculation": ["VASP, optB86b-vdW single point, 2 runs (10 atoms): 33 s (4×4×4 k-mesh, spin-polarised, light settings) and 1.7 min (6×6×6 k-mesh) on 16 vCPUs.", "The learned potential PET-OMat, finite-difference Hessian to precondition DFT's relaxation (10 atoms): 9 s on 4 vCPUs (AMD EPYC).", "VASP, optB86b-vdW relaxation (10 atoms, 4×4×4 k-mesh, 3 steps): 64 s on 16 vCPUs (AMD EPYC).", "VASP, optB86b-vdW single point with band energies, 3 runs (10 atoms, 108 k-points): from 40 s (bands at 15 k-points) to 80 s (bands at 92 k-points) on 16 vCPUs (AMD EPYC), summing to 3.3 min.", "Together these used 1.8 vCPU-hours."]}}